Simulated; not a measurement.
{"formula": "WSi2", "space_group": "P6_222", "property": "core-level binding energy in X-ray photoemission", "of": {"line": "Si 2p3/2"}, "method": {"name": "HSE06 without the valence electrons' spin–orbit coupling, with a core electron taken out of one atom in a supercell of 72 atoms, and the valence electrons relaxed (ΔSCF)", "program": "dft", "known_error": "In our tests without moments, this calculation in HSE06 missed 25 measured lines of B to Ti by 0.45 eV on average, mostly on the low side."}, "notes": ["The hole leaves the supercell charged. The DFT code adds 0.07 eV for its periodic images, with the electrons' permittivity of 25.5 to 26.4 that it gives in r²SCAN.", "Counted from the valence band's top, an energy tells as much of that top as of the atom's charge, and a spectrum that is counted from the Fermi level would lie higher.", "The energies are the calculation's own, with no measured line to set their scale. In the supercell, the DFT code's search for a lower state of the electrons was off. Satellites, vibrations and surfaces are left out.", "The remaining notes are on the crystal's structure and ground state.", "A real form can lie above another if it is made at high pressure or temperature. DFT can also misrank two forms, as r²SCAN puts rutile above anatase, and hcp Co above bcc.", "In an intermetallic compound, boride, carbide or silicide of a transition metal, the gap in r²SCAN can be too wide as well as too narrow."], "structure": {"cell": {"a": 4.58, "c": 6.609}, "sites": [["W", "3c", 0.5, 0, 0], ["Si", "6i", 0.1636, 0.3272, 0]], "relaxed_in": "r²SCAN", "starting_structure": "a calculated one from the Materials Project"}, "values": {"binding_energy_from_the_valence_band_top_eV": 100.37, "counted_from": "the valence band's top"}, "ground_state": {"method": "r²SCAN", "program": "dft", "energy_above_hull_meV_per_atom": 72, "magnetic_order": "none"}, "notes_on_the_results": {"notes": ["The same calculation in plain r²SCAN gives 102.15 eV. Part of that difference is the core's own, and alike in all of the element's crystals.", "The remaining notes are on the crystal's structure and ground state.", "The crystal lies 72 meV per atom above another structure of this formula, a measured one (COD 1532195) in space group I4/mmm."]}, "run_times": {"this_property": ["HSE06 single point (9 atoms, 144 k-points): 10 s on 16 vCPUs (AMD EPYC).", "r²SCAN DFPT permittivity and Born charges with their ground state (9 atoms, 384 k-points, 1,152-point k-mesh for the density and further k-points of its own for the field's response): 18 s on 16 vCPUs (AMD EPYC).", "pydefect, image-charge correction: 1 s on 4 vCPUs (Intel Xeon).", "HSE06 ΔSCF core-level binding energy from a ground state and a spin-polarised core-hole run (72 atoms, 18 k-points): 55 min on 32 vCPUs (Intel Xeon).", "r²SCAN single point (9 atoms, 144 k-points): 5 s on 4 vCPUs (Intel Xeon).", "r²SCAN ΔSCF core-level binding energy from a ground state and a spin-polarised core-hole run (72 atoms, 18 k-points): 78 s on 16 vCPUs (AMD EPYC).", "Together these used 30 vCPU-hours."]}}